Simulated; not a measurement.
{"formula": "ErMo(CN)8·4H2O", "space_group": "P4/nmm", "property": "magnetic ground state among collinear orders", "method": {"name": "r²SCAN+rVV10", "program": "our DFT code", "known_error": "On insulators without a U in our tests, it told rightly whether a magnet has a net moment or is an antiferromagnet in 124 of 135, missed measured ordered moments by 0.4 μB on average, and gave an order to 9 of 22 that really have none. Its competing phases and elements may have used any of our builds. Put on one zero, their energies agreed within 0.13 meV per atom in nine of ten, but about one magnetic run in fifty ended in another state."}, "notes": ["The moments are spins alone, and a site's is that within a sphere whose radius is about 0.4 of its atom's shortest bond.", "Er is calculated as trivalent, with its 4f electrons held in the core, so their moment and levels are left out. Its PAW file is pslibrary's, regenerated with an added f projector that was set by agreement with VASP.", "Without a U, the gap in r²SCAN+rVV10 of a compound with moments on an open d shell can be several times too narrow."], "caution": "Some of these results are doubtful; see the notes after them.", "structure": {"origin_choice": 2, "cell": {"a": 10.398, "c": 7.657}, "sites": [["Er", "2c", 0.25, 0.25, 0.2926], ["Mo", "2a", 0.75, 0.25, 0], ["C", "8i", 0.25, 0.5526, 0.0802], ["C", "8i", 0.25, 0.6295, 0.7723], ["O", "8j", 0.1147, 0.1147, 0.4508], ["N", "8i", 0.25, 0.0524, 0.1298], ["N", "8i", 0.25, 0.5661, 0.6482], ["H", "16k", 0.0432, 0.1501, 0.5186]], "relaxed_in": "r²SCAN+rVV10", "starting_structure": "a measured one from the Crystallography Open Database"}, "values": {"magnetic_order_without_4f_moments": "antiferromagnetic", "kind_of_order_is_decided_in_this_method": true, "net_moment_without_4f_moments_μB_per_formula_unit": 0.0, "site_moments_without_4f_moments_μB": {"Mo": [0.49, -0.49]}, "list_of_orders": [{"order": "spins opposed in all of the Mo–Mo pairs at 7.35 Å and all at 7.66 Å", "energy_meV_per_magnetic_atom": -6.3}, {"order": "the ground state's order (spins opposed in all of the Mo–Mo pairs at 7.35 Å and none at 7.66 Å)", "energy_meV_per_magnetic_atom": -6.1}, {"order": "spins opposed in half of the Mo–Mo pairs at 7.35 Å and all at 7.66 Å", "energy_meV_per_magnetic_atom": -3.4}, {"order": "spins opposed in half of the Mo–Mo pairs at 7.35 Å and none at 7.66 Å", "energy_meV_per_magnetic_atom": -3.1}, {"order": "parallel spins", "energy_meV_per_magnetic_atom": 0}]}, "ground_state": {"method": "r²SCAN+rVV10", "program": "our DFT code", "energy_above_hull_meV_per_atom": 380}, "notes_on_the_results": {"notes": ["By their coarse meshes of k-points, the list's energies can be several meV off.", "Spins are opposed in all of the Mo–Mo pairs at 7.35 Å and in none at 7.66 Å. The spins form alternating (100) layers, 5.2 Å apart. With its spins parallel, the net moment is 1.00 μB per formula unit, which counts the spin outside the spheres too.", "This is the lowest state found from seven collinear starts. The list's distances and energies, per Mo, are from rougher runs with fewer k-points, on the structure relaxed from parallel spins. With the two compared states relaxed and with the full k-points, this state lies 6.2 meV per Mo below parallel spins. The order that is lowest in the list has no final run to set against this one, so the pattern of the opposed spins is in doubt. The list leaves out further states, from −0.3 up."]}}